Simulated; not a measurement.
{"formula": "SrSc2F8", "space_group": "C2/m", "property": "point defect", "of": {"defect": "Hf on Sc's site"}, "method": {"name": "HSE06 supercell at one k-point, with the atoms held where r²SCAN left them after a search in PBEsol, and corrected for its size", "program": "VASP 6.6.1, with our DFT code for the band gap and the permittivities, and pydefect 0.10.1 for the correction"}, "notes": ["Charges from +1 to −1 were calculated, in a supercell of 66 atoms whose images lie 9.5 Å apart. There, at one mean-value k-point, away from Γ, VASP relaxed ten defect structures with PBEsol, and then, with r²SCAN, the best at each charge that the defect held. A relaxation stops, often at its first step in the second functional, once it is predicted to gain under 4 meV more in the first or 8 meV in the second, and that gain is counted. One that runs out of steps may have up to 50 meV left. The size correction (after Kumagai and Oba) uses a static permittivity of 10.9 to 13.7 by axis.", "Only the nearest neighbours are listed, so longer bonds may be left out.", "Spin–orbit coupling is left out, though it is strong in the 5d shell of Hf, so any level or spin that involves that shell is less sure.", "The remaining notes are on the crystal's structure and ground state.", "The gap of a halide in r²SCAN is typically 25 to 35% too narrow, by our tests."], "caution": "Some of these results are doubtful; see the notes after them.", "structure": {"cell": {"a": 6.547, "b": 9.784, "c": 4.026, "beta": 100.07}, "sites": [["Sr", "2a", 0, 0, 0], ["Sc", "4h", 0, 0.3237, 0.5], ["F", "4g", 0, 0.2593, 0], ["F", "4i", 0.3928, 0, 0.2216], ["F", "8j", 0.1894, 0.1388, 0.5674]], "relaxed_in": "r²SCAN", "starting_structure": "a calculated one from the Alexandria database"}, "values": {"host_band_gap_eV": 8.1, "stable_charges": [1, 0], "further_charges_may_be_stable": true, "transition_levels": [{"charges": "+1/0", "above_valence_band_eV": null, "below_conduction_band_eV": null}]}, "ground_state": {"method": "r²SCAN", "program": "our DFT code", "energy_above_hull_meV_per_atom": 13, "magnetic_order": "none"}, "notes_on_the_results": {"notes": ["VASP then ran HSE06 on two of the defect's structures and on the perfect cell, with the atoms held. Those are the states that were stable in r²SCAN or might become so, with any other spin that lay lowest in PBEsol but that neither of the two could hold, and the hybrid hasn't tested any other charge. The valence-band top is the perfect cell's highest level, moved by r²SCAN's step from its k-point to the true top, and the gap of 8.1 eV is HSE06's by our DFT code.", "As the Fermi level rises through the gap, the defect's charge goes from +1 to 0. (+1/0) isn't settled: at a charge of 0, the study in r²SCAN, with self-interaction taken out, traps its electron, and the hybrid binds it less than that study does, and by under 0.6 eV if at all, on a structure from that study. It isn't known whether the defect can turn negative.", "Counting from the valence-band top, the study from r²SCAN's energies, in the same gap, has (+1/0) at 6.48 eV. That study's energy at a charge of 0 isn't plain r²SCAN's, whose self-interaction tends to spread a carrier. The trapped electron's energy is taken from its orbital, as calculated in the same structure without that carrier.", "At a charge of +1, it has 8 F at 2.07 to 2.13 Å, where Sc had 8 F at 2.11 to 2.18 Å.", "With self-interaction taken out, the study in r²SCAN traps an electron 1.62 eV from the conduction-band bottom, at a charge of 0. Methods can differ by half an eV or more on such a carrier, even on one structure.", "Where Hf has a partly filled d or f shell, its levels are less sure, since its structures and spins come from semilocal functionals, and a hybrid too can misplace such a shell. At a charge of −1 the extra electrons spread widely from each of the search's usual starting structures that settled in PBEsol, whose conduction band lies too low. A DX centre isn't ruled out.", "These further numbers aren't settled. A state at a charge of 0 isn't counted, since a carrier is bound less than in r²SCAN with its self-interaction taken out. If it is counted, then by HSE06's own states, at +1 and 0, (+1/0) lies 0.32 eV below the conduction-band bottom.", "No starting structure put a second electron into the first one's distortion, so a state with two may lie lower than any here, which would deepen its level or add one.", "HSE06 often makes so wide a gap too narrow, by a few tenths of an eV or, in the widest, by over 2 eV, so levels may lie further from one edge or both than is given, and one just inside the true gap may be missed."], "on_the_method": {"known_error": "Twenty donors' levels were 0.13 eV from measured ones on average, but the eight deeper than 0.1 eV were 0.3 off and the worst 1.2."}}, "run_times": {"this_property": ["Our DFT code, r²SCAN single point (11 atoms, 80 k-points): 13 s on 4 vCPUs (Intel Xeon).", "Our DFT code, HSE06 single point with band energies (11 atoms, 45 k-points, bands at 3 k-points): 24 s on 16 vCPUs (AMD EPYC).", "Our DFT code, r²SCAN single point with band energies (11 atoms, 175 k-points, bands at 4 k-points): 20 s on 4 vCPUs (Intel Xeon).", "Our DFT code, r²SCAN DFPT Γ-point phonons, permittivity and Born charges with their ground state (11 atoms, 80 k-points, further k-points of its own for the field's response): 18 s on 16 vCPUs (AMD EPYC).", "pydefect, finite-size charge corrections, 19 runs: 2 to 3 s each on 4 vCPUs, summing to 45 s.", "Its runs, timed or not, include those on the perfect crystal, and the semilocal search for the defect's structures."]}}